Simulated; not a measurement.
{"formula": "ZnS", "space_group": "P3m1", "property": "dielectric response", "method": {"name": "r²SCAN perturbation theory, at 0 K", "program": "dft", "known_error": "In our tests against measurements, in r²SCAN, electronic permittivities of main-group and closed-shell compounds were typically 4% too high (65 crystals), and static ones under 20 were 4% off (85, mostly measured at room temperature)."}, "notes": ["The indices and the reflectance, at normal incidence, hold well below the gap and above the vibrations, and the polarisability is by Clausius and Mossotti's relation. A single permittivity is a mean over directions, and the single index and the reflectance follow from the mean electronic permittivity. The principal indices are listed lowest first, and the birefringence is their spread.", "Tensors have x along a and y in the plane of a and b, and a Born tensor is that of the atom at its site's listed position, with a row for each direction of the field. An element's sites are numbered in the structure's order.", "The listed frequencies are harmonic, at Γ and transverse, with each degenerate set given once. Stability away from Γ wasn't calculated.", "The static permittivity is for a cell that keeps its shape, so it leaves out any part from a piezoelectric strain.", "The remaining notes are on the crystal's structure and ground state.", "The gap in r²SCAN is typically 20 to 30% too narrow, by our tests."], "caution": "Some of these results are doubtful; see the notes after them.", "structure": {"cell": {"a": 3.809, "c": 43.621}, "sites": [["Zn", "1a", 0, 0, 0], ["Zn", "1a", 0, 0, 0.143], ["Zn", "1a", 0, 0, 0.286], ["Zn", "1a", 0, 0, 0.5715], ["Zn", "1a", 0, 0, 0.7145], ["Zn", "1b", "1/3", "2/3", 0.0714], ["Zn", "1b", "1/3", "2/3", 0.2145], ["Zn", "1b", "1/3", "2/3", 0.4288], ["Zn", "1b", "1/3", "2/3", 0.643], ["Zn", "1b", "1/3", "2/3", 0.8572], ["Zn", "1c", "2/3", "1/3", 0.3573], ["Zn", "1c", "2/3", "1/3", 0.5002], ["Zn", "1c", "2/3", "1/3", 0.7858], ["Zn", "1c", "2/3", "1/3", 0.9287], ["S", "1a", 0, 0, 0.0535], ["S", "1a", 0, 0, 0.1966], ["S", "1a", 0, 0, 0.3395], ["S", "1a", 0, 0, 0.625], ["S", "1a", 0, 0, 0.7679], ["S", "1b", "1/3", "2/3", 0.125], ["S", "1b", "1/3", "2/3", 0.2681], ["S", "1b", "1/3", "2/3", 0.4824], ["S", "1b", "1/3", "2/3", 0.6966], ["S", "1b", "1/3", "2/3", 0.9108], ["S", "1c", "2/3", "1/3", 0.4108], ["S", "1c", "2/3", "1/3", 0.5537], ["S", "1c", "2/3", "1/3", 0.8393], ["S", "1c", "2/3", "1/3", 0.9822]], "relaxed_in": "r²SCAN", "starting_structure": "a calculated one from the Materials Project"}, "values": {"static_permittivity": 8.48, "electronic_permittivity": 5.41, "ionic_permittivity": 3.06, "refractive_index": 2.33, "principal_refractive_indices": [2.323, 2.323, 2.332], "birefringence": 0.009, "reflectance_below_the_gap": 0.159, "electronic_polarisability_Å3_per_formula_unit": 5.56, "static_permittivity_tensor": [[8.41, 0, 0], [0, 8.41, 0], [0, 0, 8.61]], "electronic_permittivity_tensor": [[5.4, 0, 0], [0, 5.4, 0], [0, 0, 5.44]], "born_charges_e": [{"site": "Zn1", "mean": 1.99, "tensor": [[1.99, 0, 0], [0, 1.99, 0], [0, 0, 2.0]]}, {"site": "Zn2", "mean": 1.97, "tensor": [[1.94, 0, 0], [0, 1.94, 0], [0, 0, 2.03]]}, {"site": "Zn3", "mean": 1.98, "tensor": [[1.95, 0, 0], [0, 1.95, 0], [0, 0, 2.02]]}, {"site": "Zn4", "mean": 1.99, "tensor": [[1.99, 0, 0], [0, 1.99, 0], [0, 0, 2.0]]}, {"site": "Zn5", "mean": 1.98, "tensor": [[1.95, 0, 0], [0, 1.95, 0], [0, 0, 2.02]]}, {"site": "Zn6", "mean": 1.98, "tensor": [[1.97, 0, 0], [0, 1.97, 0], [0, 0, 2.0]]}, {"site": "Zn7", "mean": 1.97, "tensor": [[1.94, 0, 0], [0, 1.94, 0], [0, 0, 2.03]]}, {"site": "Zn8", "mean": 1.98, "tensor": [[1.97, 0, 0], [0, 1.97, 0], [0, 0, 1.99]]}, {"site": "Zn9", "mean": 1.98, "tensor": [[1.97, 0, 0], [0, 1.97, 0], [0, 0, 1.99]]}, {"site": "Zn10", "mean": 1.98, "tensor": [[1.97, 0, 0], [0, 1.97, 0], [0, 0, 1.99]]}, {"site": "Zn11", "mean": 1.99, "tensor": [[1.99, 0, 0], [0, 1.99, 0], [0, 0, 2.0]]}, {"site": "Zn12", "mean": 1.98, "tensor": [[1.95, 0, 0], [0, 1.95, 0], [0, 0, 2.02]]}, {"site": "Zn13", "mean": 1.99, "tensor": [[1.99, 0, 0], [0, 1.99, 0], [0, 0, 2.0]]}, {"site": "Zn14", "mean": 1.98, "tensor": [[1.95, 0, 0], [0, 1.95, 0], [0, 0, 2.02]]}, {"site": "S1", "mean": -1.98, "tensor": [[-1.97, 0, 0], [0, -1.97, 0], [0, 0, -2.01]]}, {"site": "S2", "mean": -1.97, "tensor": [[-1.94, 0, 0], [0, -1.94, 0], [0, 0, -2.03]]}, {"site": "S3", "mean": -1.98, "tensor": [[-1.98, 0, 0], [0, -1.98, 0], [0, 0, -1.99]]}, {"site": "S4", "mean": -1.98, "tensor": [[-1.97, 0, 0], [0, -1.97, 0], [0, 0, -2.01]]}, {"site": "S5", "mean": -1.98}, {"site": "S6", "mean": -1.98, "tensor": [[-1.95, 0, 0], [0, -1.95, 0], [0, 0, -2.03]]}, {"site": "S7", "mean": -1.98, "tensor": [[-1.96, 0, 0], [0, -1.96, 0], [0, 0, -2.01]]}, {"site": "S8", "mean": -1.98, "tensor": [[-1.97, 0, 0], [0, -1.97, 0], [0, 0, -2.01]]}, {"site": "S9", "mean": -1.98, "tensor": [[-1.97, 0, 0], [0, -1.97, 0], [0, 0, -2.01]]}, {"site": "S10", "mean": -1.98, "tensor": [[-1.97, 0, 0], [0, -1.97, 0], [0, 0, -2.01]]}, {"site": "S11", "mean": -1.98, "tensor": [[-1.97, 0, 0], [0, -1.97, 0], [0, 0, -2.01]]}, {"site": "S12", "mean": -1.98}, {"site": "S13", "mean": -1.98, "tensor": [[-1.97, 0, 0], [0, -1.97, 0], [0, 0, -2.01]]}, {"site": "S14", "mean": -1.98}], "infrared_active_frequencies_cm-1": [20, 20, 38, 38, 45, 45, 52, 52, 62, 62, 68, 68, 71, 71, 88, 88, 126, 126, 156, 157, 178, 179, 192, 272, 274, 274, 275, 275, 276, 278, 278, 280, 280, 281, 286, 286, 286, 287, 338, 338, 338, 338, 339, 339, 339, 340, 340, 341, 342, 342], "permittivity_that_each_adds": [0.0, 0.0, 0.0, 0.0, 0.0, 0.0, 0.0, 0.0, 0.0, 0.0, 0.0, 0.0, 0.0, 0.0, 0.0, 0.0, 0.0, 0.0, 0.0, 0.0, 0.0, 0.0, 0.0, 1.06, 1.89, 0.0, 0.08, 0.0, 0.01, 0.0, 0.0, 0.0, 0.0, 0.01, 0.0, 0.0, 0.0, 0.0, 0.0, 0.0, 0.0, 0.0, 0.0, 0.0, 0.0, 0.0, 0.0, 0.0, 0.0, 0.0], "other_optical_frequencies_cm-1": [72, 192, 196, 342], "highest_polar_longitudinal_frequency_cm-1": 343}, "measured": ["Measured on ZnS (phase not stated): electronic permittivity 5.13 (single crystal, square of refractive index extrapolated to long wavelength, prism refraction).", "Measured on ZnS (sphalerite, F-43m): electronic permittivity 5.2.", "Measured on ZnS (phase not stated): electronic permittivity 5.1.", "Measured on ZnS (F-43m): highest zone-centre phonon 277 cm⁻¹ (Raman scattering at room temperature).", "Measured on ZnS (F-43m): highest zone-centre phonon 278 cm⁻¹ (at 16 K, by Raman scattering).", "Measured on ZnS (F-43m): highest zone-centre phonon 277.5 cm⁻¹ (16 K, Raman scattering).", "Measured on ZnS (phase not stated): refractive index 2.37 (mean index).", "Measured on ZnS (cubic): refractive index 2.368 (wavelength not clearly stated).", "Measured on ZnS (phase not stated): refractive index 2.4 (at 532 nm).", "Measured on ZnS (wurtzite, P63mc): size of the birefringence 0.004 (single crystal, at 1400 nm).", "Measured on ZnS (wurtzite, P63mc): size of the birefringence 0.02.", "Measured on ZnS (sphalerite, F-43m): static permittivity 8.3 (mineral).", "Measured on ZnS (F-43m): static permittivity 8.9 (300 K, oscillator fit to infrared reflectivity).", "Measured on ZnS (phase not stated): static permittivity 8.3 (bulk value).", "Measured on ZnS (cubic, F-43m): zone-centre LO phonon 352 cm⁻¹ (300 K).", "Measured on ZnS (sphalerite, F-43m): zone-centre LO phonon 350 cm⁻¹ (298 K, natural grains in sulfide ore, Raman)."], "ground_state": {"method": "r²SCAN", "program": "dft", "energy_above_hull_meV_per_atom": 0, "magnetic_order": "none"}, "notes_on_the_results": {"notes": ["The k-mesh may be coarse for the vibrations. It wasn't refined further, since a small error in their forces would change the static permittivity by under 4%.", "Of the 3.06 that the ions add to the mean permittivity, 1.89 comes from the vibration at 274 cm⁻¹ (kinetic energy 67% S and 33% Zn) and 1.06 from that at 272 cm⁻¹ (67% S and 33% Zn). The polar vibrations' mean frequency, weighted by what each adds and taken over inverse squares, is 273 cm⁻¹.", "The lowest optical vibration's kinetic energy is 68% Zn and 32% S, and the highest one's 69% S and 31% Zn."]}, "run_times": {"this_property": ["r²SCAN DFPT Γ-point phonons, permittivity and Born charges with their ground state (28 atoms, 49 k-points, further k-points of its own for the field's response): 8.5 min on 16 vCPUs (Intel Xeon)."]}}